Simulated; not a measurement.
{"formula": "MgZnInBr5", "space_group": "C2/c", "property": "electric field gradients and quadrupole couplings", "method": {"name": "r²SCAN+rVV10", "program": "dft", "known_error": "In our tests on 74 crystals, 83 quadrupole couplings of various elements lay typically 10% from the measured ones, and within 25% four times in five, though small ones can be far off."}, "notes": ["The gradients are for atoms at rest. Vzz is the tensor's principal value of largest size. A coupling is the size of eQVzz/h, for the isotope's tabulated quadrupole moment Q (Stone, IAEA, INDC(NDS)-0833, 2021). A site's number counts its element's sites in the structure's order.", "Spin–orbit coupling is left out, which can move the gradients at and beside In. In our tests it moved some heavy elements' by next to nothing, and Bi's in Bi₂Se₃ by over half.", "The remaining notes are on the crystal's structure and ground state.", "The gap of a halide in r²SCAN+rVV10 is typically 25 to 35% too narrow, by our tests."], "caution": "Some of these results are doubtful; see the notes after them.", "values": {"sites": {"Mg": {"Vzz_1e21_V_per_m2": -1.23, "asymmetry": 0.44, "isotope": "25Mg", "quadrupole_coupling_size_MHz": 5.94, "highest_NQR_line_MHz": 1.72}, "Zn": {"Vzz_1e21_V_per_m2": -1.28, "asymmetry": 0.16, "isotope": "67Zn", "quadrupole_coupling_size_MHz": 3.78, "highest_NQR_line_MHz": 1.13}, "In": {"Vzz_1e21_V_per_m2": 5.2, "asymmetry": 0.01, "isotope": "115In", "quadrupole_coupling_size_MHz": 97.0, "highest_NQR_line_MHz": 16.2}, "Br1": {"Vzz_1e21_V_per_m2": 15.6, "asymmetry": 0.95, "Vzz_axis": "along c", "isotope": "79Br", "quadrupole_coupling_size_MHz": 117, "highest_NQR_line_MHz": 66.4}, "Br2": {"Vzz_1e21_V_per_m2": 20.1, "asymmetry": 0.44, "Vzz_axis": "towards a neighbouring Zn", "isotope": "79Br", "quadrupole_coupling_size_MHz": 150, "highest_NQR_line_MHz": 77.4}, "Br3": {"Vzz_1e21_V_per_m2": 22.8, "asymmetry": 0.22, "Vzz_axis": "towards a neighbouring Zn", "isotope": "79Br", "quadrupole_coupling_size_MHz": 170, "highest_NQR_line_MHz": 85.6}}}, "structure": {"cell": {"a": 9.008, "b": 11.874, "c": 9.554, "beta": 111.99}, "sites": [["Mg", "4a", 0, 0, 0], ["Zn", "4e", 0, 0.3163, 0.25], ["In", "4e", 0, 0.6534, 0.25], ["Br", "4e", 0, 0.922, 0.25], ["Br", "8f", 0.1204, 0.2045, 0.111], ["Br", "8f", 0.1914, 0.4273, 0.449]], "relaxed_in": "r²SCAN+rVV10", "starting_structure": "a calculated one from the Alexandria database"}, "ground_state": {"method": "r²SCAN+rVV10", "program": "dft", "energy_above_hull_meV_per_atom": 41, "magnetic_order": "none"}, "notes_on_the_results": {"notes": ["By Löwdin's projections, Br1's p orbital along the axis of Vzz holds 1.84 electrons, and the two across it 1.91 each on average; Br2's p orbital along the axis of Vzz holds 1.79 electrons, and the two across it 1.89 each on average; Br3's p orbital along the axis of Vzz holds 1.78 electrons, and the two across it 1.91 each on average. These counts move charge from anions to cations, so they compare only between sites with like neighbours, and to about 0.03 electron. In our tests an imbalance of under 0.2 electron followed the gradient poorly.", "Where the asymmetry is near 1, Vzz's sign and axis say little."]}, "run_times": {"this_property": ["r²SCAN+rVV10 single point with electric field gradients (16 atoms, 96 k-points): 14 s on 16 vCPUs (Intel Xeon).", "r²SCAN+rVV10 single point (16 atoms, 96 k-points): 22 s on 16 vCPUs (Intel Xeon).", "Together these used 9.6 vCPU-minutes."]}}